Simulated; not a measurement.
{"formula": "NbAu8Al2", "space_group": "C2/m", "property": "Bader charges", "method": {"name": "r²SCAN, with Bader's analysis of the density", "program": "our DFT code", "known_error": "In our tests on over 100 crystals, our DFT code's and VASP's mean charges of an element differed by 0.01 e in the median, and by about 0.3 e at most, in perchlorates, where our DFT code's match a calculation with all the electrons."}, "notes": ["Sites are numbered by element in the order of the structure's list, and are given only where an element's atoms differ by 0.05 e or more.", "A Bader charge is not an oxidation state: in a salt it's usually smaller, and in an alloy it also counts how the atoms share the space.", "Our own script averages the atoms' charges, and gives any maximum of the density on a bond between two like atoms of a non-metal or metalloid to those atoms.", "Electrons between the atoms, as in an electride, count as an atom's unless the density has a maximum there.", "The values leave out spin–orbit coupling."], "values": {"mean_charges_e": {"Nb": 1.23, "Au": -0.61, "Al": 1.82}, "charges_of_unlike_sites_e": {"Au1": -0.61, "Au2": -0.51, "Au3": -1.0, "Au4": -0.33}, "mean_basin_volumes_Å3": {"Nb": 14.6, "Au": 19.9, "Al": 7.3}}, "structure": {"cell": {"a": 18.345, "b": 2.916, "c": 7.302, "beta": 105.22}, "sites": [["Nb", "2a", 0, 0, 0], ["Au", "4i", 0.0977, 0, 0.7401], ["Au", "4i", 0.18, 0, 0.464], ["Au", "4i", 0.3493, 0, 0.9065], ["Au", "4i", 0.4589, 0, 0.6541], ["Al", "4i", 0.2765, 0, 0.2104]], "relaxed_in": "r²SCAN", "starting_structure": "a calculated one from the Alexandria database"}, "ground_state": {"method": "r²SCAN", "program": "our DFT code", "energy_above_hull_meV_per_atom": 93, "magnetic_order": "none"}, "run_times": {"this_property": ["Our DFT code, r²SCAN single point with Bader charges (11 atoms, 560 k-points): 18 s on 16 vCPUs (AMD EPYC)."]}}